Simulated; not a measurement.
{"formula": "InSn3Se6", "space_group": "P2_1/m", "property": "electric field gradients and quadrupole couplings", "method": {"name": "r²SCAN+rVV10", "program": "dft", "known_error": "In our tests on 74 crystals, 83 quadrupole couplings of various elements lay typically 10% from the measured ones, and within 25% four times in five, though small ones can be far off."}, "notes": ["The gradients are for atoms at rest. Vzz is the tensor's principal value of largest size. A coupling is the size of eQVzz/h, for the isotope's tabulated quadrupole moment Q (Stone, IAEA, INDC(NDS)-0833, 2021). A site's number counts its element's sites in the structure's order.", "Spin–orbit coupling is left out, which can move the gradients at and beside In and Sn. In our tests it moved some heavy elements' by next to nothing, and Bi's in Bi₂Se₃ by over half."], "structure": {"cell": {"a": 12.553, "b": 3.832, "c": 12.713, "beta": 118.26}, "sites": [["In", "2e", 0.1877, 0.25, 0.2424], ["Sn", "2e", 0.1512, 0.25, 0.9086], ["Sn", "2e", 0.5063, 0.25, 0.7262], ["Sn", "2e", 0.8622, 0.25, 0.3895], ["Se", "2e", 0.2758, 0.25, 0.574], ["Se", "2e", 0.4415, 0.25, 0.1259], ["Se", "2e", 0.6321, 0.25, 0.6186], ["Se", "2e", 0.7318, 0.25, 0.1504], ["Se", "2e", 0.8605, 0.25, 0.9424], ["Se", "2e", 0.9456, 0.25, 0.7049]], "relaxed_in": "r²SCAN+rVV10", "starting_structure": "a calculated one from the Alexandria database"}, "values": {"sites": {"In": {"Vzz_1e21_V_per_m2": -5.05, "asymmetry": 0.53, "Vzz_axis": "along b", "isotope": "115In", "quadrupole_coupling_size_MHz": 94.2, "highest_NQR_line_MHz": 15.3}, "Sn1": {"Vzz_1e21_V_per_m2": 5.39, "asymmetry": 0.3}, "Sn2": {"Vzz_1e21_V_per_m2": -5.58, "asymmetry": 0.71}, "Sn3": {"Vzz_1e21_V_per_m2": -14.4, "asymmetry": 0.29}, "Se1": {"Vzz_1e21_V_per_m2": 25.2, "asymmetry": 0.32}, "Se2": {"Vzz_1e21_V_per_m2": -39.3, "asymmetry": 0.08}, "Se3": {"Vzz_1e21_V_per_m2": 30.2, "asymmetry": 0.12}, "Se4": {"Vzz_1e21_V_per_m2": -8.88, "asymmetry": 0.47}, "Se5": {"Vzz_1e21_V_per_m2": -37.1, "asymmetry": 0.18}, "Se6": {"Vzz_1e21_V_per_m2": 12.8, "asymmetry": 0.24}}}, "ground_state": {"method": "r²SCAN+rVV10", "program": "dft", "energy_above_hull_meV_per_atom": 99, "magnetic_order": "none"}, "notes_on_the_results": {"notes": ["By Löwdin's projections, In's p orbital along the axis of Vzz holds 0.53 electrons, and the two across it 0.50 each on average. These counts move charge from anions to cations, so they compare only between sites with like neighbours, and to about 0.03 electron. In our tests an imbalance of under 0.2 electron followed the gradient poorly.", "At Sn1, Sn2, Sn3, Se1, Se2, Se3, Se4, Se5 and Se6, a coarser mesh of k-points may change the gradient by up to a quarter, or by 0.04 × 10²¹ V/m² where it is small."]}, "run_times": {"this_property": ["r²SCAN+rVV10 single point with electric field gradients, 2 runs (20 atoms): 21 s (176 k-points) and 92 s (330 k-points) on 16 vCPUs.", "r²SCAN+rVV10 single point (20 atoms, 176 k-points): 79 s on 16 vCPUs (Intel Xeon).", "Together these used 51 vCPU-minutes."]}}